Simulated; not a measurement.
{"formula": "CeIrSi3", "space_group": "I4mm", "property": "relaxed structure and formation energy", "method": {"name": "r²SCAN", "program": "dft", "known_error": "On alloys and other crystals with few anions or none in our tests, it missed measured formation enthalpies by 0.05 eV per atom and volumes by 1.5% on average."}, "notes": ["A learned potential took the relaxation's first steps, and DFT finished it. No distortion of lower symmetry was looked for, except any that an order of spins or orbitals brings, so the crystal may be unstable against one.", "The values with spin–orbit coupling rest on a further run, with no atom moved and the spins started along c. All the others leave it out.", "The hull is built from a list of measured and predicted phases of these elements, in the same method. Most of those were relaxed by a learned potential and then loosely by DFT, which in a few left the potential's cell as it was.", "In our tests the cohesive energies of 22 transition metals missed by 0.4 eV per atom on average, and a compound carries its elements' errors in proportion.", "The states at the Fermi level are averaged over about 0.1 eV.", "A label such as Si1 counts that element's sites, in the structure's order.", "The formation energy is relative to fcc Ce, fcc Ir and diamond Si.", "Our list of phases has no other structure of this formula, so none was compared.", "r²SCAN leaves the 4f electron of trivalent Ce at the Fermi level, which can make an insulator a metal. A partly filled 4f shell has several states in r²SCAN, and a calculation can end in one that is up to 0.1 eV per atom above the lowest.", "r²SCAN can give a metal moments that are too large, or that the real one lacks, and can choose the wrong order.", "The moment on Ce is the spin alone, without the orbital moment, which opposes the spin and is usually larger."], "values": {"formation_energy_eV_per_atom": -0.887, "energy_above_hull_meV_per_atom": 0, "cohesive_energy_eV_per_atom": 5.91, "band_gap_eV": 0.0, "states_at_fermi_level_per_eV_per_atom": 0.33, "unenhanced_sommerfeld_coefficient_mJ_per_K2_per_mol_of_atoms": 0.77, "density_g_per_cm3": 7.84, "volume_Å3_per_atom": 17.64, "magnetic_order": "antiferromagnetic", "kind_of_order_is_decided_in_this_method": true, "net_moment_μB_per_formula_unit": 0.0, "formation_energy_with_spin_orbit_eV_per_atom": -0.883, "band_gap_with_spin_orbit_eV": 0.0, "states_at_fermi_level_with_spin_orbit_per_eV_per_atom": 0.34, "dimensions_of_bonding": 3, "is_polar": true, "nearest_neighbours_Å": {"Ir–Si": 2.36, "Ce–Si": 3.11}, "neighbours": {"Ce": "12 Si (4 at 3.11, 4 at 3.12 and 4 at 3.37 Å) and 5 Ir (1 at 3.36 and 4 at 3.37 Å)", "Ir": "5 Si (1 at 2.36 and 4 at 2.37 Å) and 5 Ce (1 at 3.36 and 4 at 3.37 Å)", "Si1": "1 Ir at 2.36 Å, 4 Si at 2.58 Å and 4 Ce at 3.11 Å", "Si2": "2 Ir at 2.37 Å, 2 Si at 2.58 Å and 4 Ce (2 at 3.12 and 2 at 3.37 Å) [4 more Si at 3.00 Å]"}, "lowest_mixture_of_other_formulas": [{"formula": "Ce2Ir3Si5", "space_group": "Ibam", "share_of_atoms": 0.667, "formation_energy_eV_per_atom": -1.038, "structure_is_from": "the Materials Project"}, {"formula": "CeSi2", "space_group": "I4_1/amd", "share_of_atoms": 0.2, "formation_energy_eV_per_atom": -0.676, "structure_is_from": "the Materials Project"}, {"formula": "Si", "share_of_atoms": 0.133}], "energy_above_that_mixture_meV_per_atom": -59}, "measured": ["The measured magnetic order is antiferromagnetic, at low temperature (quoted by Sugitani et al., Journal of the Physical Society of Japan, 2006).", "The measured Néel temperature is 5 K (Sugitani et al., Journal of the Physical Society of Japan, 2006).", "The measured Weiss temperature is −142 K (quoted by Kimura and Bonalde, arXiv:1201.1648, 2012).", "The measured effective moment of the f ion is 2.48 μB (quoted by Kimura and Bonalde, arXiv:1201.1648, 2012).", "The measured Sommerfeld coefficient is 120 mJ/K² per mole of formula units (quoted by Kimura and Bonalde, arXiv:1201.1648, 2012).", "A real order can be non-collinear, or repeat over a longer distance than any of the few arrangements that are calculated.", "Measured: Sommerfeld coefficient 24 mJ/(K²·mol of atoms) (ambient pressure).", "Measured: band gap 0 eV (a metal, no gap)."], "structure": {"cell": {"a": 4.238, "c": 9.822}, "sites": [["Ce", "2a", 0, 0, 0], ["Ir", "2a", 0, 0, 0.3423], ["Si", "2a", 0, 0, 0.5828], ["Si", "4b", 0, 0.5, 0.2335]], "relaxed_in": "r²SCAN", "before_relaxation": {"source": "a calculated one from the Materials Project", "space_group": "I4mm", "cell": {"a": 4.238, "c": 9.84}, "sites": [["Ce", "2a", 0, 0, 0], ["Ir", "2a", 0, 0, 0.3429], ["Si", "2a", 0, 0, 0.5832], ["Si", "4b", 0, 0.5, 0.2335]]}}, "notes_on_the_results": {"notes": ["The relaxed crystal is itself among the listed phases, one from the Materials Project, and the Materials Project or the COD lists a sample in its space group."]}, "run_times": {"relaxation_and_ground_state": ["r²SCAN single point, 7 runs: from 13 s (5 atoms, 512 k-points, light settings) to 2.0 min (10 atoms, 256 k-points, spin-polarised, light settings) on 4 vCPUs (AMD EPYC), summing to 5.4 min.", "r²SCAN single point, 2 runs (10 atoms, spin-polarised): 21 s (256 k-points, light settings) and 2.0 min (576 k-points) on 16 vCPUs (AMD EPYC).", "r²SCAN relaxation (5 atoms, 512 k-points, spin-polarised, 7 steps): 2.1 min on 4 vCPUs (AMD EPYC).", "r²SCAN relaxation (10 atoms, 576 k-points, spin-polarised, 4 steps): 4.1 min on 16 vCPUs (AMD EPYC).", "r²SCAN single point with band energies (10 atoms, 576 k-points, bands at 314 k-points, spin-polarised): 2.3 min on 16 vCPUs (AMD EPYC).", "r²SCAN single point with density of states (10 atoms, 98 k-points, 784-point k-mesh for the density of states, spin-polarised): 50 s on 16 vCPUs (AMD EPYC).", "r²SCAN+SOC single point with density of states (10 atoms, 98 k-points, 784-point k-mesh for the density of states): 2.9 min on 16 vCPUs (AMD EPYC).", "Together these used 3.8 vCPU-hours."]}}